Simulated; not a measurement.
{"formula": "Pa2Am4O11", "space_group": "C2", "property": "band gap", "method": {"name": "HSE06, without phonons or spin–orbit coupling", "program": "our DFT code", "known_error": "We have no test on such magnets, and in our tests on four magnetic dioxides of actinides HSE06 missed the measured gap by 0.3 eV on average."}, "notes": ["The least direct gap is taken within one spin.", "With americium this gap may depend on the code: in our one test, of its diiodide, VASP's was 0.4 eV narrower than our DFT code's.", "HSE06 with spin–orbit coupling isn't set up here for magnets.", "Spin–orbit coupling, which is left out, splits a partly filled f shell, and may change this gap markedly.", "Coordinates of k are in the reciprocal axes of the conventional cell.", "The remaining notes are on the crystal's structure and ground state.", "Nearly all the compounds of Am from which the hull is built are copies of like elements' compounds, so a missing competing phase is likelier than usual.", "Few compounds of Pa have been made, so a missing competing phase is likelier than usual.", "A partly filled 5f shell has several states in r²SCAN, and a calculation can end in one that is up to 0.1 eV per atom above the lowest, with another gap and another ranking of the magnetic orders. In our tests against measurement, r²SCAN bound trivalent americium too weakly, by about 0.8 eV for each Am atom, and tetravalent by 0.4. So it can make americium divalent where it really isn't.", "The ground state's moments on americium are the spins alone, without the orbital moments that spin–orbit coupling brings. In trivalent americium, the usual kind, the orbital moment cancels the spin, so americium may really have no moment.", "r²SCAN puts the filled 5f levels of americium too high and the empty ones too low, so the real gap may be much wider than r²SCAN's, as it was by 1.5 to 2 eV in our tests of three dioxides.", "The ground state's two gaps alone don't show whether spin–orbit coupling has inverted the bands.", "r²SCAN can choose the wrong magnetic order, or give one to a crystal that really has none."], "caution": "The crystal's structure or ground state is in some doubt; see the notes after the results.", "structure": {"cell": {"a": 12.225, "b": 5.472, "c": 7.677, "beta": 108.04}, "sites": [["Pa", "4c", 0.1664, 0, 0.0851], ["Am", "4c", 0.0004, 0.5101, 0.241], ["Am", "4c", 0.1744, 0.978, 0.5867], ["O", "2a", 0, 0.2313, 0], ["O", "2a", 0, 0.7655, 0], ["O", "2b", 0, 0.7408, 0.5], ["O", "4c", 0.1617, 0.2441, 0.8316], ["O", "4c", 0.1612, 0.236, 0.33], ["O", "4c", 0.169, 0.7543, 0.3166], ["O", "4c", 0.1765, 0.744, 0.8529]], "relaxed_in": "r²SCAN", "starting_structure": "a guess, made by putting other elements into another crystal's structure, with its cell estimated from like compounds, by learned potentials and a fit to DFT's volumes"}, "values": {"band_gap_eV": 2.13, "gap_type": "indirect", "valence_top_at": "zone-boundary point k = (1, 0, −0.5)", "conduction_bottom_at": "Γ", "least_direct_gap_eV": 2.17, "least_direct_gap_at": "Γ", "band_gap_with_spin_orbit_eV": null}, "ground_state": {"method": "r²SCAN", "program": "our DFT code", "energy_above_hull_meV_per_atom": 37, "band_gap_eV": 0.23, "band_gap_with_spin_orbit_eV": 0.05, "magnetic_order": "ferromagnetic", "kind_of_order_is_decided_in_this_method": false}, "notes_on_the_results": {"notes": ["Both edges belong to the majority spin.", "The remaining notes are on the crystal's structure and ground state.", "The magnetic order is undecided, since the lowest states are too close to rank with confidence."]}, "run_times": {"this_property": ["Our DFT code, HSE06 single point with band energies, 2 runs (17 atoms, 30 k-points, bands at 5 k-points, spin-polarised): 3.2 to 14 min each on 16 vCPUs.", "Our DFT code, PBEsol+U single point, 2 runs (17 atoms, 15 k-points, spin-polarised): 77 to 79 s each on 4 vCPUs (Intel Xeon).", "Our DFT code, PBEsol+U search for the lowest filling of the orbitals (17 atoms, 15 k-points, spin-polarised, light settings): 2.3 min on 4 vCPUs (Intel Xeon).", "Together these used 4.8 vCPU-hours."]}}